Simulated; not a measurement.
{"formula": "Cs2CuVCl6", "space_group": "P-3m1", "property": "band gap", "method": {"name": "HSE06, without phonons or spin–orbit coupling", "program": "dft", "known_error": "In our tests on 44 magnetic insulators of 3d metals, HSE06 missed the measured gap, mostly an edge of absorption, by 0.7 eV on average, and was usually too wide."}, "notes": ["The least direct gap is taken within one spin.", "HSE06 can hold up moments and open a false gap in a compound that is really a metal, as many with one d electron or a mixed valence are.", "The remaining notes are on the crystal's structure and ground state.", "r²SCAN+U+rVV10 can choose the wrong magnetic order, or give one to a crystal that really has none."], "caution": "The crystal's structure or ground state is in some doubt; see the notes after the results.", "structure": {"cell": {"a": 7.165, "c": 5.854}, "sites": [["Cs", "2d", "1/3", "2/3", 0.2392], ["Cu", "1a", 0, 0, 0], ["V", "1b", 0, 0, 0.5], ["Cl", "6i", 0.1589, 0.8411, 0.7366]], "relaxed_in": "r²SCAN+U+rVV10 (U = 1 eV on V)", "starting_structure": "a calculated one, made by putting other elements into a structure from the Materials Project or the Crystallography Open Database and relaxing it with the learned potential PET-OMat"}, "values": {"band_gap_eV": 1.72, "gap_type": "indirect", "valence_top_at": "M", "conduction_bottom_at": "A", "least_direct_gap_eV": 1.79, "least_direct_gap_at": "A", "sizes_of_the_largest_moments_within_atomic_spheres_μB": {"V": 1.78}}, "ground_state": {"method": "r²SCAN+U+rVV10", "program": "dft", "energy_above_hull_meV_per_atom": 0, "band_gap_eV": 0.16, "magnetic_order": "ferromagnetic", "kind_of_order_is_decided_in_this_method": false}, "notes_on_the_results": {"notes": ["Both edges belong to the majority spin.", "The remaining notes are on the crystal's structure and ground state.", "The magnetic order is undecided, since the lowest states are too close to rank with confidence."]}, "run_times": {"this_property": ["HSE06 single point with band energies, 2 runs (10 atoms, 36 k-points, spin-polarised): 18 s (bands at 4 k-points) and 38 s (bands at 2 k-points) on 16 vCPUs."]}}